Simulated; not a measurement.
{"film": "amorphous Ga–Zn oxide (Ga:Zn = 5:1)", "defect": "one added H", "method": "Plane-wave PAW DFT in VASP 6.6.1, with the potentials In_d, Ga_d_GW, Zn, O and H, at 450 eV, in a periodic amorphous cell of about 72 metal atoms, made self-consistent at the one k-point (¼, ¼, ¼). Each run begins with a rough one in PBEsol, which in a charged cell gives a BRMIX warning, as it starts from neutral atoms. Every run is a single point at a structure that r²SCAN relaxed in our DFT code, in a cell that a learned potential had quenched. A defect's structure is a minimum from a search about one site. It needn't be the lowest there, nor its charge the stable one. The cell has one defect for about 100 O, and a uniform background cancels any charge. Its O are matched to the perfect film's by the least movement, which also names any vacant site, and a distance from the defect is from the nearest of that site and its H. r²SCAN and LAK are meta-GGAs, and HSE06 is a screened hybrid. A quadrupole coupling, as NMR sees it, is C_Q = eQV_zz/h, where V_zz is the largest principal value in size of the electric field gradient at the nucleus, with the atoms at rest and no spin. η is that tensor's asymmetry, from 0 to 1, and near 1 the sign of C_Q means little. Q is 2.85783 for ²H, −25.58 for ¹⁷O, 772 for ¹¹⁵In, 107 for ⁷¹Ga and 122 for ⁶⁷Zn, in mb (Pyykkö, Mol. Phys. 116, 1328, 2018), the last good to 8%. The cores are frozen, so their polarisation is left out. The atoms described are any H, any hydroxyl's O, the nearest metal to any H on metal and, where electrons are trapped, the nearby metal or pair of metals whose spheres gain most s electrons in r²SCAN. Beside an H, those must also match the metals that hold the electrons in our DFT code. If that leaves no O or no metal, the most changed one is added, which is that within 4 Å whose 1s level the defect moves most, up or down. In, Ga and Zn count as bonded to O within 2.65, 2.35 and 2.5 Å, and to H within 2.45, 2.2 and 2.25, and H to O within 1.3.", "film's_making": "The film is modelled by 8 cubic, periodic and stoichiometric cells of 174 atoms, with no surface and no hydrogen of their own. A learned potential cooled each from a melt, at 10 K/ps from 1,900 to 700 K, at no pressure. r²SCAN relaxed the cells to zero pressure, though a cube keeps a shear stress of about 1 GPa, and aged them: it put a vacancy (neutral, and +2) or a proton at each O, or a hydride beside each metal atom, relaxed, undid that and relaxed again, and kept any form that was over 0.04 eV lower with no O–O or metal–metal bond. A wider search can still find lower ones. A sputtered or ALD film isn't made so, and its structure may differ.", "known_errors": "Against PySCF's r²SCAN with all electrons in 11 small molecules, the gradients at In, Ga and Zn were on average 10 to 12% too small with the usual potentials, and 2 to 4% with semicore ones, which free the next s and p shells. With either they were about 4% too small at O, and 3% too large at H. In four cells of amorphous InGaZnO₄, semicore potentials raised In's by 10%, Ga's by 9% and Zn's by 4%. No value here is corrected for that. In five defects' cells with the usual potentials, a cutoff of 600 eV or four k-points moved an element's in r²SCAN by under 1% on average. No larger cell was tried, and no second code has repeated a film.", "lab_check": "Against seven measured couplings of Zn, Ga and O in crystalline oxides and hydroxides, r²SCAN's median miss was 20%, which misses our bar of 15%, LAK's 20% and HSE06's 18%. r²SCAN's were 20 to 26% too small at three Ga, 43% at the one Zn, and up to 17% too large at three O. With semicore potentials, which we tried afterwards, its median miss was 18%. We found none at In or H, or in a film.", "series": "Quadrupole couplings: added H atoms in amorphous Ga–Zn oxide (Ga:Zn = 5:1)", "cell": {"name": "cell 7, site 93", "atoms_with_no_defect": "Ga60 Zn12 O102", "side_Å": 12.86, "film's_density_g/cm³": 5.2}, "charge": "−1", "hydrogen_is": "a hydroxyl", "atoms_within_4_Å_of_the_defect_or_described_below,_by_their_numbers_in_this_cell,_xyz_in_Å": "H 174: 0.00 0.00 0.00; O 121: 0.20 0.95 -0.03; O 79: -0.69 -1.69 -0.88; O 113: 1.11 -1.38 1.44; Ga 8: 1.63 1.23 -1.35; Ga 45: -1.01 -0.45 -2.27; Ga 59: -1.31 2.16 -0.34; Ga 18: -0.01 -0.53 2.64; O 173: -2.13 0.85 -1.46; O 153: -1.80 -0.93 1.91; O 124: 0.39 0.70 -2.69; Ga 17: -1.61 -2.32 0.64; Zn 69: 2.81 -0.88 0.69; O 114: 2.84 -0.20 -1.16; O 73: -2.32 1.89 1.24; O 93: 2.45 2.29 0.01; Zn 67: 0.50 -3.22 -1.10; O 130: -0.29 3.60 0.21; Ga 22: -3.10 0.40 1.92; Ga 55: 0.58 1.73 3.46; Ga 46: 1.37 3.57 0.87; O 164: -0.66 -3.54 1.61", "about_this_form": ["Its H is bonded as at charge +1, and metals nearby trap the two further electrons. Except in Ga-rich films with no In, such forms nearly always lie over their site's form at +1 in HSE06, even with the Fermi level at the conduction edge.", "The film doesn't go back once this defect is undone, so its changes include a lasting rearrangement."], "nuclei": [{"nucleus": "²H of atom 174", "is": "a hydroxyl's H", "neighbours_(and_how_many_O_each_metal_has)": "nearest O at 0.974 and 2.02 Å; its O has Ga at 1.96 Å (5 O), Ga at 1.97 Å (5 O)", "C_Q_MHz": {"r²SCAN": 0.262, "LAK": 0.262, "HSE06": 0.264}, "η": {"r²SCAN": 0.04, "LAK": 0.04, "HSE06": 0.05}}, {"nucleus": "¹⁷O of atom 121", "is": "a hydroxyl's O", "neighbours_(and_how_many_O_each_metal_has)": "Ga at 1.96 Å (5 O), Ga at 1.97 Å (5 O); H at 0.974 Å", "from_the_defect_Å": 0.97, "in_the_perfect_film": "Ga at 1.77 Å (4 O), Ga at 1.80 Å (4 O)", "moved_from_there_Å": 2.78, "in_the_perfect_film_in_r²SCAN": {"C_Q_MHz": -4.8, "η": 0.75}, "C_Q_MHz": {"r²SCAN": -6.42, "LAK": -6.64, "HSE06": -6.43}, "η": {"r²SCAN": 0.82, "LAK": 0.76, "HSE06": 0.83}}, {"nucleus": "⁷¹Ga of atom 55", "is": "a metal with a share of the trapped electrons", "neighbours": "O at 1.86, 1.90 and 1.94 Å; nearest metal Ga at 2.48 Å", "from_the_defect_Å": 3.92, "in_the_perfect_film": "O at 1.77, 1.82, 1.86 and 1.88 Å; nearest metal Ga at 3.09 Å", "moved_from_there_Å": 0.27, "s_electrons_gained_in_r²SCAN": 0.09, "in_the_perfect_film_in_r²SCAN": {"C_Q_MHz": -21.0, "η": 0.76}, "C_Q_MHz": {"r²SCAN": -24.9, "LAK": -26.3, "HSE06": -26.2}, "η": {"r²SCAN": 0.8, "LAK": 0.76, "HSE06": 0.78}}, {"nucleus": "⁷¹Ga of atom 18", "is": "a metal with a share of the trapped electrons", "neighbours": "O at 1.84, 1.91 and 1.97 Å; nearest metal Ga at 2.48 Å", "from_the_defect_Å": 2.69, "in_the_perfect_film": "O at 1.80, 1.82, 1.87 and 1.93 Å; nearest metal Ga at 3.00 Å", "moved_from_there_Å": 0.42, "s_electrons_gained_in_r²SCAN": 0.08, "in_the_perfect_film_in_r²SCAN": {"C_Q_MHz": -19.1, "η": 0.75}, "C_Q_MHz": {"r²SCAN": -21.8, "LAK": -22.9, "HSE06": -22.9}, "η": {"r²SCAN": 0.31, "LAK": 0.29, "HSE06": 0.3}}], "other_atoms_within_4_Å": {"columns": "the atom (and its neighbours), its distance from the defect in Å, C_Q in MHz in the perfect film in r²SCAN, the same here in r²SCAN, LAK and HSE06, and η here in r²SCAN", "rows": ["O 79 (Ga2Zn) 2.02 6.50 5.79 5.50 5.94 0.63", "O 113 (GaZn2) 2.28 4.74 4.10 3.81 4.23 0.73", "Ga 8 (5 O, was 4 O) 2.45 13.1 13.4 13.5 13.8 0.68", "Ga 45 (4 O) 2.52 18.8 22.4 22.4 22.9 0.54", "Ga 59 (5 O) 2.55 24.3 20.6 20.6 21.3 0.72", "O 173 (Ga3) 2.72 4.54 5.58 5.24 5.80 0.15", "O 153 (Ga3) 2.78 4.88 5.69 5.31 5.90 0.25", "O 124 (Ga3) 2.80 5.23 5.52 5.20 5.69 0.39", "Ga 17 (4 O) 2.89 -10.8 12.3 12.3 12.7 0.38", "Zn 69 (4 O) 3.02 -13.7 -13.8 -13.9 -14.3 0.71", "O 114 (Ga2Zn) 3.07 5.16 5.17 4.86 5.33 0.36", "O 73 (Ga3) 3.24 5.59 4.05 3.74 4.24 0.42", "O 93 (Ga3) 3.36 5.00 5.34 5.03 5.51 0.28", "Zn 67 (4 O) 3.44 -18.6 17.3 17.6 17.5 0.77", "O 130 (Ga3) 3.61 5.29 5.15 4.76 5.33 0.49", "Ga 22 (4 O) 3.67 23.7 12.6 12.6 13.2 0.74", "Ga 46 (4 O) 3.93 -14.3 -10.4 -10.3 -10.9 0.65", "O 164 (Ga2Zn) 3.94 5.01 4.95 4.62 5.12 0.88"]}, "run_times": ["r²SCAN ground state, with core levels and field gradients, in VASP, 2 runs (174 to 175 atoms): 557 to 826 s each on 16 vCPUs (AMD EPYC).", "LAK ground state, with core levels and field gradients, in VASP (175 atoms): 528 s on 16 vCPUs (AMD EPYC).", "HSE06 ground state, with core levels and field gradients, in VASP (175 atoms): 4,577 s on 16 vCPUs (AMD EPYC)."]}